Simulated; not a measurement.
{"formula": "SrCuAgGe2", "space_group": "I-4m2", "property": "electric field gradients and quadrupole couplings", "method": {"name": "r²SCAN", "program": "dft", "known_error": "In our tests on 74 crystals, 83 quadrupole couplings of various elements lay typically 10% from the measured ones, and within 25% four times in five, though small ones can be far off."}, "notes": ["The gradients are for atoms at rest. Vzz is the tensor's principal value of largest size. A coupling is the size of eQVzz/h, for the isotope's tabulated quadrupole moment Q (Stone, IAEA, INDC(NDS)-0833, 2021)."], "caution": "Some of these results are doubtful; see the notes after them.", "structure": {"cell": {"a": 4.367, "c": 10.502}, "sites": [["Sr", "2a", 0, 0, 0], ["Cu", "2c", 0, 0.5, 0.25], ["Ag", "2d", 0, 0.5, 0.75], ["Ge", "4e", 0, 0, 0.3809]], "relaxed_in": "r²SCAN", "starting_structure": "a calculated one from the Open Quantum Materials Database"}, "values": {"sites": {"Sr": {"Vzz_1e21_V_per_m2": 1.22, "asymmetry": 0.0, "isotope": "87Sr", "quadrupole_coupling_size_MHz": 8.98, "highest_NQR_line_MHz": 1.5}, "Cu": {"Vzz_1e21_V_per_m2": -0.11, "asymmetry": 0.0, "Vzz_axis": "along c", "isotope": "63Cu", "quadrupole_coupling_size_MHz": 0.602, "highest_NQR_line_MHz": 0.301}, "Ag": {"Vzz_1e21_V_per_m2": -0.26, "asymmetry": 0.0}, "Ge": {"Vzz_1e21_V_per_m2": 4.85, "asymmetry": 0.16, "isotope": "73Ge", "quadrupole_coupling_size_MHz": 23.0, "highest_NQR_line_MHz": 3.82}}}, "ground_state": {"method": "r²SCAN", "program": "dft", "energy_above_hull_meV_per_atom": 34, "magnetic_order": "none"}, "notes_on_the_results": {"notes": ["At Cu, a coarser mesh of k-points changes the gradient by 19%.", "By Löwdin's projections, Cu's d orbitals hold 9.73 electrons, and dxy + dx²−y² − (dxz + dyz)/2 − dz² is +0.01, with z along the axis of Vzz. These counts move charge from anions to cations, so they compare only between sites with like neighbours, and to about 0.03 electron. A positive imbalance makes Vzz more positive, but uneven p orbitals, which aren't counted, often outweigh it.", "At Sr, Ag and Ge, a coarser mesh of k-points may change the gradient by up to a quarter, or by 0.04 × 10²¹ V/m² where it is small."]}, "run_times": {"this_property": ["r²SCAN single point with electric field gradients, 2 runs (5 atoms): 32 s (1,944 k-points) and 43 s (4,000 k-points) on 4 vCPUs (AMD EPYC).", "r²SCAN single point (5 atoms, 864 k-points): 22 s on 4 vCPUs (AMD EPYC).", "Together these used 6.5 vCPU-minutes."]}}